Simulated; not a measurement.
{"formula": "BaSrAs2", "space_group": "Cm", "property": "Bader charges", "method": {"name": "r²SCAN+rVV10, with Bader's analysis of the density", "program": "our DFT code", "known_error": "In our tests on over 100 crystals, our DFT code's and VASP's mean charges of an element differed by 0.01 e in the median, and by about 0.3 e at most, in perchlorates, where our DFT code's match a calculation with all the electrons."}, "notes": ["A Bader charge is not an oxidation state: in a salt it's usually smaller, and in an alloy it also counts how the atoms share the space.", "Our own script averages the atoms' charges, and gives any maximum of the density on a bond between two like atoms of a non-metal or metalloid to those atoms.", "Electrons between the atoms, as in an electride, count as an atom's unless the density has a maximum there."], "caution": "The crystal's structure or ground state is in some doubt; see the notes after the results.", "values": {"mean_charges_e": {"Ba": 1.24, "Sr": 1.4, "As": -1.32}, "mean_basin_volumes_Å3": {"Ba": 28.0, "Sr": 21.1, "As": 37.2}}, "structure": {"cell": {"a": 11.451, "b": 4.476, "c": 4.885, "beta": 99.33}, "sites": [["Ba", "2a", 0, 0, 0], ["Sr", "2a", 0.2546, 0, 0.4731], ["As", "2a", 0.5414, 0, 0.5409], ["As", "2a", 0.7211, 0, 0.9087]], "relaxed_in": "r²SCAN+rVV10", "starting_structure": "a calculated one from the Alexandria database"}, "ground_state": {"method": "r²SCAN+rVV10", "program": "our DFT code", "energy_above_hull_meV_per_atom": 88, "magnetic_order": "none"}, "notes_on_the_results": {"notes": ["The remaining notes are on the crystal's structure and ground state.", "Another structure of this formula, one from OQMD in space group P-62m, lies 85 meV per atom below the crystal.", "The ground state's bands, in r²SCAN+rVV10, touch or overlap only slightly, and that functional can close a real gap."]}, "run_times": {"this_property": ["Our DFT code, r²SCAN+rVV10 single point with Bader charges (4 atoms, 1,875 k-points): 32 s on 16 vCPUs (Intel Xeon)."]}}